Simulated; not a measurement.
{"formula": "RaCe2Te3", "space_group": "P-3m1", "property": "relaxed structure and formation energy", "method": {"name": "r²SCAN+rVV10", "program": "dft", "known_error": "On compounds with a large volume per atom in our tests, it missed measured formation enthalpies by 0.06 eV per atom and volumes by 1.7% on average."}, "notes": ["The values with spin–orbit coupling rest on a further run, with no atom moved and the spins started along c. All the others leave it out.", "The hull is built from a list of measured and predicted phases of these elements, in the same method. Most of those were relaxed by a learned potential and then loosely by DFT, which in a few left the potential's cell as it was.", "The states at the Fermi level are averaged over about 0.1 eV.", "A label such as Te1 counts that element's sites, in the structure's order.", "The formation energy is relative to bcc Ra, fcc Ce and trigonal Te.", "Our list of phases has no other structure of this formula, so none was compared.", "Nearly all the compounds of Ra from which the hull is built are copies of like elements' compounds, so a missing competing phase is likelier than usual.", "r²SCAN leaves the 4f electron of trivalent Ce at the Fermi level, which can make an insulator a metal. A partly filled 4f shell has several states in r²SCAN, and a calculation can end in one that is up to 0.1 eV per atom above the lowest.", "Radium has no stable isotope, so this crystal is radioactive.", "r²SCAN+rVV10 can give a metal moments that are too large, or that the real one lacks, and can choose the wrong order.", "The moment on Ce is the spin alone, without the orbital moment, which opposes the spin and is usually larger."], "caution": "Some of these results are doubtful; see the notes after them.", "structure": {"cell": {"a": 4.668, "c": 11.716}, "sites": [["Ra", "1a", 0, 0, 0], ["Ce", "2d", "1/3", "2/3", 0.3506], ["Te", "1b", 0, 0, 0.5], ["Te", "2d", "1/3", "2/3", 0.806]], "relaxed_in": "r²SCAN+rVV10", "before_relaxation": {"source": "a guess, made by putting other elements into a known structure and scaling its cell", "space_group": "P-3m1", "cell": {"a": 4.771, "c": 11.632}, "sites": [["Ra", "1a", 0, 0, 0], ["Ce", "2d", "1/3", "2/3", 0.3481], ["Te", "1b", 0, 0, 0.5], ["Te", "2d", "1/3", "2/3", 0.8247]]}}, "values": {"formation_energy_eV_per_atom": -1.755, "energy_above_hull_meV_per_atom": 32, "cohesive_energy_eV_per_atom": 4.73, "band_gap_eV": 0.0, "states_at_fermi_level_per_eV_per_atom": 0.93, "unenhanced_sommerfeld_coefficient_mJ_per_K2_per_mol_of_atoms": 2.2, "density_g_per_cm3": 6.68, "volume_Å3_per_atom": 36.86, "magnetic_order": "ferromagnetic", "kind_of_order_is_decided_in_this_method": false, "net_moment_μB_per_formula_unit": 2.62, "formation_energy_with_spin_orbit_eV_per_atom": -1.746, "band_gap_with_spin_orbit_eV": 0.0, "states_at_fermi_level_with_spin_orbit_per_eV_per_atom": 0.88, "dimensions_of_bonding": 3, "is_polar": false, "nearest_neighbours_Å": {"Ce–Te": 3.21, "Ra–Te": 3.53}, "neighbours": {"Ra": "6 Te at 3.53 Å [RaTe₆ octahedron, angles 83 to 97°]", "Ce": "6 Te (3 at 3.21 and 3 at 3.26 Å) [CeTe₆ octahedron]", "Te1": "6 Ce at 3.21 Å", "Te2": "3 Ce at 3.26 Å and 3 Ra at 3.53 Å"}, "lowest_mixture_of_other_formulas": [{"formula": "CeTe", "space_group": "Fm-3m", "share_of_atoms": 0.667, "formation_energy_eV_per_atom": -1.684, "structure_is_from": "the Materials Project"}, {"formula": "RaTe", "space_group": "Fm-3m", "share_of_atoms": 0.333, "formation_energy_eV_per_atom": -1.994, "structure_is_by_analogy": true}], "energy_above_that_mixture_meV_per_atom": 32}, "notes_on_the_results": {"notes": ["DFT reaches this structure both by itself and after a learned potential has taken the relaxation's first steps. No distortion of lower symmetry was looked for, except any that an order of spins or orbitals brings, so the crystal may be unstable against one.", "Through its 6 Te, Ra shares edges with 6 Ra and 6 Ce, and corners with 6 Ce. Through its 6 Te, Ce shares edges with 3 Ra and 9 Ce, and corners with 3 Ra and 3 Ce (Ce–Te–Ce 180°).", "The magnetic order is undecided, since the lowest states are too close to rank with confidence."]}, "run_times": {"relaxation_and_ground_state": ["The learned potential PET-MAD, first guess at the structure, which DFT may not use (6 atoms): 17 s on 4 vCPUs (AMD EPYC).", "r²SCAN+rVV10 single point, 11 runs (6 atoms): from 29 s (144 k-points, light settings) to 3.0 min (144 k-points, spin-polarised, light settings) on 4 vCPUs (Intel Xeon), summing to 17 min.", "r²SCAN+rVV10 single point, 7 runs (spin-polarised, light settings): from 21 s (12 atoms, 128 k-points) to 2.5 min (24 atoms, 36 k-points) on 16 vCPUs, summing to 7.7 min.", "r²SCAN+rVV10 relaxation, 5 runs (spin-polarised): from 48 s (6 atoms, 72 k-points, 5 steps) to 4.8 min (12 atoms, 288 k-points, 5 steps) on 16 vCPUs (Intel Xeon), summing to 15 min.", "r²SCAN+rVV10 single point with band energies (6 atoms, 576 k-points, bands at 139 k-points, spin-polarised): 58 s on 16 vCPUs (Intel Xeon).", "r²SCAN+rVV10 single point with density of states (6 atoms, 72 k-points, 576-point k-mesh for the density of states, spin-polarised): 28 s on 16 vCPUs (Intel Xeon).", "r²SCAN+rVV10+SOC single point with density of states (6 atoms, 72 k-points, 576-point k-mesh for the density of states): 2.0 min on 16 vCPUs (Intel Xeon).", "Together these used 8.0 vCPU-hours."]}}